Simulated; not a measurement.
{"formula": "CsNaHgF6", "space_group": "P312", "property": "magnetic ground state among collinear orders", "method": {"name": "r²SCAN", "program": "dft", "known_error": "On insulators without a U in our tests, it told rightly whether a magnet has a net moment or is an antiferromagnet in 124 of 135, missed measured ordered moments by 0.4 μB on average, and gave an order to 9 of 22 that really have none. Its competing phases and elements may have used any of our builds. Put on one zero, their energies agreed within 0.13 meV per atom in nine of ten, but about one magnetic run in fifty ended in another state."}, "notes": ["The moments are spins alone, and a site's is that within a sphere whose radius is about 0.4 of its atom's shortest bond.", "The values with spin–orbit coupling rest on a further run, with no atom moved and the spins started along c. All the others leave it out.", "The gap of a halide in r²SCAN is typically 25 to 35% too narrow, by our tests."], "caution": "Some of these results are doubtful; see the notes after them.", "values": {"magnetic_order": "antiferromagnetic", "kind_of_order_is_decided_in_this_method": false, "net_moment_μB_per_formula_unit": 0.0, "site_moments_μB": {"Hg": [0.58, -0.58], "F": [0.23, -0.23]}, "with_spin_orbit": {"sizes_of_spin_moments_μB": {"Hg": 0.58, "F": 0.23}}, "without_it_on_the_same_k_points": {"sizes_of_spin_moments_μB": {"Hg": 0.58, "F": 0.23}}, "list_of_orders": [{"order": "the ground state's order (spins opposed in none of the Hg–Hg pairs at 5.86 Å and all at 6.39 Å)", "energy_meV_per_magnetic_atom": -0.4}, {"order": "spins opposed in 2/3 of the Hg–Hg pairs at 5.86 Å and none at 6.39 Å", "energy_meV_per_magnetic_atom": -0.2}, {"order": "spins opposed in 2/3 of the Hg–Hg pairs at 5.86 Å and all at 6.39 Å", "energy_meV_per_magnetic_atom": 0.0}, {"order": "parallel spins", "energy_meV_per_magnetic_atom": 0}]}, "structure": {"cell": {"a": 5.86, "c": 6.39}, "sites": [["Cs", "1a", 0, 0, 0], ["Na", "1d", "1/3", "2/3", 0.5], ["Hg", "1f", "2/3", "1/3", 0.5], ["F", "6l", 0.3864, 0.0285, 0.6832]], "relaxed_in": "r²SCAN", "starting_structure": "a calculated one from the Alexandria database"}, "ground_state": {"method": "r²SCAN", "program": "dft", "energy_above_hull_meV_per_atom": 24}, "notes_on_the_results": {"notes": ["By their coarse meshes of k-points, the list's energies can be several meV off.", "The lowest orders that were compared lie within 1 meV per magnetic atom of each other, so in this method the crystal would order only below about 10 K, if at all, unless other pairs of spins couple more strongly.", "The magnetic order is undecided, since the lowest states are too close to rank with confidence. One of them has a net moment of 2.0 μB per formula unit, and the values are for another. Spins are parallel out to 5.86 Å, and opposed in all of the Hg–Hg pairs at 6.39 Å and in all at 8.67 Å. The spins form alternating (001) layers, 6.4 Å apart.", "This is the lowest state found from five collinear starts. The list's distances and energies, per Hg, are from rougher runs with fewer k-points, on the structure relaxed from parallel spins. With the full k-points, and relaxed only where that promised a gain, this state lies 0.4 meV per Hg below parallel spins. Relaxing this order promised next to no gain, so its structure is the one to which the parallel start relaxed. The gap depends on the order: in r²SCAN and on the same k-points, another state, with a net moment of 2.0 μB per formula unit, has a gap that is 0.08 eV narrower. The list leaves out the state without moments, which lies at +622."]}}